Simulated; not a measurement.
{"formula": "TlYZnSe3", "space_group": "Cmcm", "property": "electric field gradients and quadrupole couplings", "method": {"name": "r²SCAN+rVV10", "program": "dft", "known_error": "In our tests on 74 crystals, 83 quadrupole couplings of various elements lay typically 10% from the measured ones, and within 25% four times in five, though small ones can be far off."}, "notes": ["The gradients are for atoms at rest. Vzz is the tensor's principal value of largest size. A coupling is the size of eQVzz/h, for the isotope's tabulated quadrupole moment Q (Stone, IAEA, INDC(NDS)-0833, 2021). A site's number counts its element's sites in the structure's order.", "Spin–orbit coupling is left out, which can move the gradients at and beside Tl. In our tests it moved some heavy elements' by next to nothing, and Bi's in Bi₂Se₃ by over half.", "We haven't compared a gradient at Tl with measurement, so the known error doesn't cover it.", "The remaining notes are on the crystal's structure and ground state.", "The gap in r²SCAN+rVV10 is typically 20 to 30% too narrow, by our tests.", "With spin–orbit coupling a gap in r²SCAN+rVV10 is usually too narrow, so it needn't be nearer the real one than the gap without."], "caution": "Some of these results are doubtful; see the notes after them.", "structure": {"cell": {"a": 4.083, "b": 14.371, "c": 10.844}, "sites": [["Tl", "4c", 0, 0.2516, 0.25], ["Y", "4a", 0, 0, 0], ["Zn", "4c", 0, 0.5397, 0.25], ["Se", "4c", 0, 0.9349, 0.25], ["Se", "8f", 0, 0.3687, 0.5618]], "relaxed_in": "r²SCAN+rVV10", "starting_structure": "a calculated one from the Alexandria database"}, "values": {"sites": {"Tl": {"Vzz_1e21_V_per_m2": 2.71, "asymmetry": 0.67}, "Y": {"Vzz_1e21_V_per_m2": 3.13, "asymmetry": 0.09}, "Zn": {"Vzz_1e21_V_per_m2": -3.47, "asymmetry": 0.27, "Vzz_axis": "along c", "isotope": "67Zn", "quadrupole_coupling_size_MHz": 10.2, "highest_NQR_line_MHz": 3.03}, "Se1": {"Vzz_1e21_V_per_m2": -11.4, "asymmetry": 0.9}, "Se2": {"Vzz_1e21_V_per_m2": 14.0, "asymmetry": 0.19}}}, "ground_state": {"method": "r²SCAN+rVV10", "program": "dft", "energy_above_hull_meV_per_atom": 31, "magnetic_order": "none"}, "notes_on_the_results": {"notes": ["Where the asymmetry is near 1, Vzz's sign and axis say little."]}, "run_times": {"this_property": ["r²SCAN+rVV10 single point with electric field gradients (12 atoms, 144 k-points): 40 s on 4 vCPUs (Intel Xeon)."]}}